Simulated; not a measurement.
{"formula": "CsPbBrCl2", "space_group": "P4/mbm", "property": "spin–orbit splittings at the band edges", "method": {"name": "r²SCAN with spin–orbit coupling", "program": "dft", "known_error": "In our tests on 11 semiconductors with no atom heavier than tellurium, r²SCAN's split-off energies were typically 5% under the measured ones (in Carrier and Wei, arXiv:cond-mat/0403409), while its gaps are usually too narrow, and its spin splittings have had only one test against measurement (Sakano et al., arXiv:1205.3005)."}, "notes": ["The bands, and so the gap, were made self-consistent with spin–orbit coupling, with no atom moved.", "The crystal has an inversion, which with time reversal keeps every level twofold, so no band's spins are split.", "The remaining notes are on the crystal's structure and ground state.", "Without spin–orbit coupling, the gap in r²SCAN+rVV10 of a halide of Tl or Pb is typically about 10% too narrow.", "With spin–orbit coupling a gap in r²SCAN+rVV10 is usually too narrow, so it needn't be nearer the real one than the gap without."], "structure": {"cell": {"a": 7.732, "c": 5.985}, "sites": [["Cs", "2c", 0, 0.5, 0.5], ["Pb", "2a", 0, 0, 0], ["Br", "2b", 0, 0, 0.5], ["Cl", "4g", 0.178, 0.678, 0]], "relaxed_in": "r²SCAN+rVV10", "starting_structure": "a calculated one, made by putting other elements into a structure from the Materials Project or the Crystallography Open Database and relaxing it with the learned potential PET-OMat"}, "values": {"r²SCAN_gap_without_the_coupling_eV": 2.3, "r²SCAN_gap_with_the_coupling_eV": 1.41, "valence_top_at": "Z", "conduction_bottom_at": "Z", "valence_spin_splitting_meV": 0, "valence_spin_splitting_coefficient_α_eV_Å": 0, "conduction_spin_splitting_meV": 0, "conduction_spin_splitting_coefficient_α_eV_Å": 0}, "measured": ["Measured on CsPbBrCl2 (alloy, Pnma): band gap 2.88 eV."], "ground_state": {"method": "r²SCAN+rVV10", "program": "dft", "energy_above_hull_meV_per_atom": 11, "magnetic_order": "none"}, "notes_on_the_results": {"notes": ["Without the coupling, neither edge is a threefold level that lies clear of the other bands, so no split-off energy is given."]}, "run_times": {"this_property": ["r²SCAN single point, 2 runs (10 atoms): 4 s (36 k-points) and 14 s (175 k-points) on 4 vCPUs.", "r²SCAN single point with band energies, 2 runs (10 atoms, 36 k-points): 7 s (bands at 3 k-points) and 16 s (bands at 36 k-points) on 4 vCPUs (Intel Xeon).", "r²SCAN+SOC single point with band energies (10 atoms, 36 k-points, with a search for the band edges over many further k-points): 6 s on 16 vCPUs (AMD EPYC).", "Together these used 4.3 vCPU-minutes."]}}